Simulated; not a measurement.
{"formula": "GaSe", "space_group": "C2/m", "property": "effective masses", "method": {"name": "r²SCAN+rVV10 without spin–orbit coupling or phonons, as the bare bands' conductivity masses, averaged over each edge's carriers at 300 K", "program": "The DFT code and BoltzTraP2 26.3.1", "known_error": "In our tests against HSE06 with spin–orbit coupling, r²SCAN's mean masses were 8% off for the electrons of 12 semiconductors and 13% off for the holes of nine, which were mostly too light."}, "notes": ["A carrier's mass is the harmonic mean over directions.", "The distance to the next band is the least at one k-point, among the states within 0.1 eV of the edge.", "Coordinates of k are in the reciprocal axes of the conventional cell.", "The remaining notes are on the crystal's structure and ground state.", "The gap in r²SCAN+rVV10 is typically 20 to 30% too narrow, by our tests."], "structure": {"cell": {"a": 16.601, "b": 3.757, "c": 9.818, "beta": 104.74}, "sites": [["Ga", "4i", 0.0665, 0, 0.0876], ["Ga", "4i", 0.2539, 0, 0.699], ["Ga", "4i", 0.3623, 0, 0.5754], ["Se", "4i", 0.0441, 0, 0.3296], ["Se", "4i", 0.3438, 0, 0.3202], ["Se", "4i", 0.3423, 0, 0.9418]], "relaxed_in": "r²SCAN+rVV10", "starting_structure": "a calculated one from the Alexandria database"}, "values": {"electron_mass_mₑ": 0.24, "electron_masses_by_direction_mₑ": {"along b": 0.18, "at 10° from the normal to the bc plane": 0.24, "at 10° from c": 0.4}, "electron_mass_within_layers_mₑ": 0.21, "electron_density_of_states_mass_mₑ": 0.25, "effective_density_of_conduction_states_at_300_K_per_cm3": 3.1e+18, "conduction_bottom_at": "zone-boundary point k = (1, 0, −0.5)", "distance_to_the_next_conduction_band_eV": 0.42, "hole_mass_mₑ": 0.81, "hole_masses_by_direction_mₑ": {"at 5° from a": 0.35, "along b": 1.6, "at 5° from the normal to the ab plane": 4.8}, "hole_mass_within_layers_mₑ": 1.5, "hole_density_of_states_mass_mₑ": 1.4, "effective_density_of_valence_states_at_300_K_per_cm3": 4.1e+19, "valence_top_at": "zone-boundary point k = (1, 0, −0.5)", "distance_to_the_next_valence_band_eV": 0.09}, "measured": ["Measured on GaSe (hexagonal, P63/mmc): electron mass 1.6 m_e (along c).", "Measured on GaSe (phase not stated): electron mass 0.17 m_e (in the basal plane, direct-gap conduction band minimum).", "Measured on GaSe (hexagonal, P63/mmc): electron mass 0.5 m_e (in the basal plane).", "Measured on GaSe (phase not stated): electron mass 0.5 m_e (in the basal plane).", "Measured on GaSe (phase not stated): electron mass 0.3 m_e (along c, direct-gap conduction band minimum).", "Measured on GaSe (phase not stated): hole mass 0.5 m_e (density-of-states, approximate value, p-type, Hall constant).", "Measured on GaSe (phase not stated): hole mass 0.8 m_e (in the basal plane).", "Measured on GaSe (epsilon (AB stacking), P-6m2): hole mass 1.1 m_e (in the basal plane, 85 K, ARPES)."], "ground_state": {"method": "r²SCAN+rVV10", "program": "dft", "energy_above_hull_meV_per_atom": 17, "magnetic_order": "none"}, "notes_on_the_results": {"notes": ["The remaining notes are on the crystal's structure and ground state.", "The crystal lies 17 meV per atom above another structure of this formula, a measured one (COD 2105478) in space group P-6m2."]}, "run_times": {"this_property": ["r²SCAN+rVV10 single point with band energies, 6 runs (12 atoms, 36 k-points): from 10 s (bands at 60 k-points) to 20 s (bands at 320 k-points) on 16 vCPUs (AMD EPYC), summing to 98 s.", "BoltzTraP2, band interpolation and Boltzmann transport (12 atoms, 5 bands, 619 irreducible k-points): 31 s on 4 vCPUs (AMD EPYC).", "Together these used 28 vCPU-minutes."]}}